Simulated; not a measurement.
{"formula": "RbBiGeO4", "space_group": "P2_1/m", "property": "electric field gradients and quadrupole couplings", "method": {"name": "r²SCAN", "program": "dft", "known_error": "In our tests on 74 crystals, 83 quadrupole couplings of various elements lay typically 10% from the measured ones, and within 25% four times in five, though small ones can be far off."}, "notes": ["The gradients are for atoms at rest. Vzz is the tensor's principal value of largest size. A coupling is the size of eQVzz/h, for the isotope's tabulated quadrupole moment Q (Stone, IAEA, INDC(NDS)-0833, 2021, and for Bi arXiv:2503.19488). A site's number counts its element's sites in the structure's order. The gradients are calculated with harder PAW data than usual, which can change the gradients at elements other than Bi by about a tenth.", "Spin–orbit coupling is left out, which can move the gradients at and beside Bi. In our tests it moved some heavy elements' by next to nothing, and Bi's in Bi₂Se₃ by over half.", "The remaining notes are on the crystal's structure and ground state.", "With spin–orbit coupling a gap in r²SCAN is usually too narrow, so it needn't be nearer the real one than the gap without."], "caution": "Some of these results are doubtful; see the notes after them.", "values": {"sites": {"Rb": {"Vzz_1e21_V_per_m2": -3.1, "asymmetry": 0.77, "isotope": "87Rb", "quadrupole_coupling_size_MHz": 10.0, "highest_NQR_line_MHz": 5.48}, "Bi": {"Vzz_1e21_V_per_m2": -41.8, "asymmetry": 0.06, "Vzz_axis": "at 33° to its shortest bond (to O)", "isotope": "209Bi", "quadrupole_coupling_size_MHz": 427, "highest_NQR_line_MHz": 71.1}, "Ge": {"Vzz_1e21_V_per_m2": -6.98, "asymmetry": 0.38, "isotope": "73Ge", "quadrupole_coupling_size_MHz": 33.1, "highest_NQR_line_MHz": 5.45}, "O1": {"Vzz_1e21_V_per_m2": 8.56, "asymmetry": 0.33, "isotope": "17O", "quadrupole_coupling_size_MHz": 5.3, "highest_NQR_line_MHz": 1.56}, "O2": {"Vzz_1e21_V_per_m2": -7.29, "asymmetry": 0.85, "isotope": "17O", "quadrupole_coupling_size_MHz": 4.52, "highest_NQR_line_MHz": 1.22}, "O3": {"Vzz_1e21_V_per_m2": 8.01, "asymmetry": 0.78, "isotope": "17O", "quadrupole_coupling_size_MHz": 4.96, "highest_NQR_line_MHz": 1.36}}}, "structure": {"cell": {"a": 6.303, "b": 5.892, "c": 7.606, "beta": 110.43}, "sites": [["Rb", "2e", 0.1987, 0.25, 0.4569], ["Bi", "2e", 0.2769, 0.25, 0.9864], ["Ge", "2e", 0.7652, 0.25, 0.8238], ["O", "2e", 0.9288, 0.25, 0.683], ["O", "2e", 0.9726, 0.25, 0.0555], ["O", "4f", 0.4132, 0.5119, 0.1974]], "relaxed_in": "r²SCAN", "starting_structure": "a calculated one from the Alexandria database"}, "ground_state": {"method": "r²SCAN", "program": "dft", "energy_above_hull_meV_per_atom": 25, "magnetic_order": "none"}, "notes_on_the_results": {"notes": ["By Löwdin's projections, Bi's p orbital along the axis of Vzz holds 0.64 electrons, and the two across it 0.50 each on average. These counts move charge from anions to cations, so they compare only between sites with like neighbours, and to about 0.03 electron. In our tests an imbalance of under 0.2 electron followed the gradient poorly.", "Where the asymmetry is near 1, Vzz's sign and axis say little.", "The remaining notes are on the crystal's structure and ground state.", "Without spin–orbit coupling, a wide gap in r²SCAN of an oxide of Bi is typically within about 10% of the measured edge of absorption."]}, "run_times": {"this_property": ["r²SCAN single point with electric field gradients (14 atoms, 160 k-points, 800 eV cutoff): 19 s on 16 vCPUs (Intel Xeon).", "r²SCAN single point (14 atoms, 160 k-points): 15 s on 16 vCPUs (Intel Xeon).", "Together these used 9.1 vCPU-minutes."]}}